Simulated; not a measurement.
{"series": "Splitting the dimer of LiZ, in the gas", "what_changes": "the ligand Z", "about": "These values are gathered from the members' own records, and the series may have further members that aren't given here. A pair of members is compared in the methods that have both. The methods disagree on it if two put it in opposite orders, each by more than any stated margin, and it's otherwise too close to tell if one is within that margin. Signs are counted likewise. A percentage is null where the mean size is within the margin. Agreement between methods doesn't show that they're right.", "quantities": [{"quantity": "the reaction's enthalpy at 298 K, in kJ/mol", "methods_and_checks": ["Single points, in Gaussian bases, on PBE0-D3(BJ) structures, with shared vibrational and spin–orbit terms. CCSD(T) is in a triple-zeta basis, with MP2's correction to quadruple zeta. A member may never have been made. The check that follows covers only the members that are marked as within it. On 20 measured enthalpies of splitting dimers (halides of Li, Na, K, Al, Ga, In, Sn and Fe, and Al2Me6), ωB97M-V is off by a mean of 5 kJ/mol (3.1%), and passes the marks that were set beforehand."], "members": [{"member": "LiH (Z = H)", "note": "The dimer is bridged by 2 H.", "ωB97M-V": 190.2, "PBE0-D3(BJ)": 200.6, "r²SCAN-D4": 194.7, "ωB97M(2)": 195.7, "CCSD(T)": 198.8}, {"member": "LiMe (Z = Me)", "note": "It's within the check. The dimer is bridged by 2 Me.", "ωB97M-V": 180.0, "PBE0-D3(BJ)": 191.8, "r²SCAN-D4": 185.4, "ωB97M(2)": 181.9, "CCSD(T)": 186.0}, {"member": "LiEt (Z = Et)", "note": "It's within the check. The dimer is bridged by 2 Et.", "ωB97M-V": 186.5, "PBE0-D3(BJ)": 201.6, "r²SCAN-D4": 194.7, "ωB97M(2)": 187.7, "CCSD(T)": 193.2}, {"member": "LiF (Z = F)", "note": "It's within the check. The dimer is bridged by 2 F.", "ωB97M-V": 250.4, "PBE0-D3(BJ)": 252.4, "r²SCAN-D4": 254.1, "ωB97M(2)": 250.6, "CCSD(T)": 253.5}, {"member": "LiCl (Z = Cl)", "note": "It's within the check. The dimer is bridged by 2 Cl.", "ωB97M-V": 208.8, "PBE0-D3(BJ)": 213.5, "r²SCAN-D4": 209.0, "ωB97M(2)": 209.6, "CCSD(T)": 211.4}, {"member": "LiBr (Z = Br)", "note": "It's within the check. The dimer is bridged by 2 Br.", "ωB97M-V": 198.0, "PBE0-D3(BJ)": 203.5, "r²SCAN-D4": 197.3, "ωB97M(2)": 199.0, "CCSD(T)": 201.6}, {"member": "LiI (Z = I)", "note": "It's within the check. The dimer is bridged by 2 I.", "ωB97M-V": 184.9, "PBE0-D3(BJ)": 191.7, "r²SCAN-D4": 183.0, "ωB97M(2)": 185.1, "CCSD(T)": 187.9}, {"member": "Li(NH2) (Z = NH2, amido)", "note": "The dimer is bridged by 2 NH2.", "ωB97M-V": 253.5, "PBE0-D3(BJ)": 259.1, "r²SCAN-D4": 252.1, "ωB97M(2)": 254.6, "CCSD(T)": 254.2}, {"member": "Li(NMe2) (Z = NMe2, dimethylamido)", "note": "The dimer is bridged by 2 NMe2.", "ωB97M-V": 229.9, "PBE0-D3(BJ)": 237.3, "r²SCAN-D4": 224.2, "ωB97M(2)": 230.4, "CCSD(T)": 232.9}, {"member": "Li(NEtMe) (Z = NEtMe, ethylmethylamido)", "note": "The dimer is bridged by 2 NEtMe.", "ωB97M-V": 223.4, "PBE0-D3(BJ)": 229.8, "r²SCAN-D4": 214.9, "ωB97M(2)": 223.8, "CCSD(T)": 226.3}, {"member": "Li(NEt2) (Z = NEt2, diethylamido)", "note": "The dimer is bridged by 2 NEt2.", "ωB97M-V": 211.7, "PBE0-D3(BJ)": 218.9, "r²SCAN-D4": 204.1, "ωB97M(2)": 210.9, "CCSD(T)": 215.8}, {"member": "Li(OH) (Z = OH, hydroxo)", "note": "The dimer is bridged by 2 OH.", "ωB97M-V": 254.2, "PBE0-D3(BJ)": 257.4, "r²SCAN-D4": 256.4, "ωB97M(2)": 255.4, "CCSD(T)": 258.0}, {"member": "Li(OMe) (Z = OMe, methoxo)", "note": "The dimer is bridged by 2 OMe.", "ωB97M-V": 234.1, "PBE0-D3(BJ)": 237.8, "r²SCAN-D4": 234.4, "ωB97M(2)": 235.3, "CCSD(T)": 239.8}, {"member": "Li(OEt) (Z = OEt, ethoxo)", "note": "The dimer is bridged by 2 OEt.", "ωB97M-V": 236.2, "PBE0-D3(BJ)": 241.4, "r²SCAN-D4": 236.7, "ωB97M(2)": 236.8, "CCSD(T)": 241.1}, {"member": "Li(OiPr) (Z = OiPr, isopropoxo)", "note": "The dimer is bridged by 2 OiPr.", "ωB97M-V": 236.3, "PBE0-D3(BJ)": 242.9, "r²SCAN-D4": 236.7, "ωB97M(2)": 236.3, "CCSD(T)": 240.6}, {"member": "Li(OtBu) (Z = OtBu, tert-butoxo)", "note": "The dimer is bridged by 2 OtBu.", "ωB97M-V": 236.3, "PBE0-D3(BJ)": 244.0, "r²SCAN-D4": 236.5, "ωB97M(2)": 235.8, "CCSD(T)": 240.1}], "agreement": {"margin": 4.0, "all methods": {"on_each_member's_sign": {"agree": 16, "disagree": 0}, "on_each_pair's_order": {"agree": 104, "disagree": 1, "too_close_to_tell": 15}}, "PBE0-D3(BJ) against ωB97M-V": {"on_each_member's_sign": {"agree": 16, "disagree": 0}, "on_each_pair's_order": {"agree": 104, "disagree": 0, "too_close_to_tell": 16}, "mean_difference": 6.83, "mean_absolute_difference_as_percent_of_the_mean_size": 3.1, "mean_absolute_difference_in_changes_between_members_as_percent_of_their_mean_size": 12.1}, "r²SCAN-D4 against ωB97M-V": {"on_each_member's_sign": {"agree": 16, "disagree": 0}, "on_each_pair's_order": {"agree": 105, "disagree": 0, "too_close_to_tell": 15}, "mean_difference": -0.0125, "mean_absolute_difference_as_percent_of_the_mean_size": 1.5, "mean_absolute_difference_in_changes_between_members_as_percent_of_their_mean_size": 17.0}, "ωB97M(2) against ωB97M-V": {"on_each_member's_sign": {"agree": 16, "disagree": 0}, "on_each_pair's_order": {"agree": 106, "disagree": 0, "too_close_to_tell": 14}, "mean_difference": 0.906, "mean_absolute_difference_as_percent_of_the_mean_size": 0.5, "mean_absolute_difference_in_changes_between_members_as_percent_of_their_mean_size": 4.4}, "CCSD(T) against ωB97M-V": {"on_each_member's_sign": {"agree": 16, "disagree": 0}, "on_each_pair's_order": {"agree": 106, "disagree": 0, "too_close_to_tell": 14}, "mean_difference": 4.18, "mean_absolute_difference_as_percent_of_the_mean_size": 1.9, "mean_absolute_difference_in_changes_between_members_as_percent_of_their_mean_size": 7.0}}}]}